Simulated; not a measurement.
{"formula": "Ba2Cu2Ga", "space_group": "Immm", "property": "Bader charges", "method": {"name": "r²SCAN, with Bader's analysis of the density", "program": "our DFT code", "known_error": "In our tests on over 100 crystals, our DFT code's and VASP's mean charges of an element differed by 0.01 e in the median, and by about 0.3 e at most, in perchlorates, where our DFT code's match a calculation with all the electrons."}, "notes": ["A Bader charge is not an oxidation state: in a salt it's usually smaller, and in an alloy it also counts how the atoms share the space.", "Our own script averages the atoms' charges, and gives any maximum of the density on a bond between two like atoms of a non-metal or metalloid to those atoms.", "Electrons between the atoms, as in an electride, count as an atom's unless the density has a maximum there."], "caution": "The crystal's structure or ground state is in some doubt; see the notes after the results.", "structure": {"cell": {"a": 4.395, "b": 6.24, "c": 10.027}, "sites": [["Ba", "4i", 0, 0, 0.3198], ["Cu", "4g", 0, 0.1933, 0], ["Ga", "2b", 0, 0.5, 0.5]], "relaxed_in": "r²SCAN", "starting_structure": "a calculated one from the Alexandria database"}, "values": {"mean_charges_e": {"Ba": 1.08, "Cu": -0.76, "Ga": -0.65}, "mean_basin_volumes_Å3": {"Ba": 30.5, "Cu": 24.3, "Ga": 27.9}}, "ground_state": {"method": "r²SCAN", "program": "our DFT code", "energy_above_hull_meV_per_atom": 54, "magnetic_order": "none"}, "notes_on_the_results": {"notes": ["The remaining notes are on the crystal's structure and ground state.", "Another structure of this formula, one from Alexandria in space group R-3m, lies 24 meV per atom below the crystal."]}, "run_times": {"this_property": ["Our DFT code, r²SCAN single point with Bader charges (5 atoms, 648 k-points): 20 s on 4 vCPUs (AMD EPYC)."]}}